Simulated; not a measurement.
{"material": "amorphous Bi₆₇Zr₃₃ oxide", "family": "optical oxide films and glasses", "design": {"base": "Bi", "second": "Zr", "second_percent": 33, "third": null, "third_percent": 0, "fourth": null, "fourth_percent": 0}, "nominal_atomic_percent": {"Bi": 25.14, "O": 62.48, "Zr": 12.38}, "method": "One cell of this glass, which learned potentials quenched from the melt and DFT then relaxed. One cell's values scatter about the glass's. Springs kept the hot anions from pairing. So fast a quench leaves more disorder than a real glass has, and the composition may really crystallise or unmix. VASP then calculated the cells in r²SCAN+rVV10 at one k-point, without spin. A cell counts as relaxed if no force is over 0.15 eV/Å. A learned potential proposes how the ions follow a strain or a field, and directions in which it slides are pinned. That can leave one cell's modulus a fifth too high. The moduli are Voigt's averages, an upper bound. Neighbours are counted within 1.32 times the cation's usual distance to its three nearest anions, and their means are over the cations. The mean bond length averages each kind of bond's median. The formation energy is from the elements' crystals and molecules, whose runs had their own cutoff and k-meshes, with no correction. The electrons' responses are plain r²SCAN's. ε∞ and the Born charges are from our DFT code, by perturbation theory on a 3×3×3 mesh, and the ions' part of κ from its r²SCAN+rVV10 forces at one k-point. For the charges and the ions' part, our DFT code first relaxed each cell's atoms and volume again, in r²SCAN+rVV10. ε∞, the other values and any relaxed structure shown are of the cells as VASP had relaxed them. The spectrum is VASP's, of independent electrons on a 2×2×2 mesh, with the empty bands raised by HSE06's shift. Tauc's line is fitted where α is 30,000 to 200,000 per cm, and no gap is given where it ends well below the cells' lowest transitions. The index is at 633 nm, from our DFT code's ε∞, with that spectrum's dispersion.", "check_against_measurements": {"summary": "Against measurements on dense films and bulk glasses of oxides and oxynitrides, this method's mean error, and its root-mean-square error in a change, were: density 1% low and 5% (45 cases); Young's modulus 18% low and 21% (29 cases); index 1% high and 3% (34 cases); dielectric constant κ 3% low and 37% (76 cases); Tauc gap 13% low and 23% (31 cases, and 1 with no value). Over amorphous materials of all sorts, they were 1% high and 2% for 50 bond lengths, and 1% high and 13% for 53 coordination numbers. No formation energy or thermal conductivity was compared. Those cases had ε∞, the Born charges and the forces from VASP, so the index and κ with our DFT code's haven't been compared with measurements.", "properties": {"density": {"bar": "met", "least_change_taken_as_resolved": "12%"}, "Young's modulus": {"bar": "missed, with an error in a change of 21% (23% among films), against a bar of 11% and 64% for predicting no change", "least_change_taken_as_resolved": "26%"}, "refractive index": {"bar": "missed, with an error in a change of 4.1% among films, against a bar of 3.5% and 19% for predicting no change", "least_change_taken_as_resolved": "7%"}, "dielectric constant κ": {"bar": "missed, with an error in a change of 37% (45% among films), against a bar of 15% and 90% for predicting no change", "least_change_taken_as_resolved": "57%"}, "Tauc gap": {"bar": "missed, with an error in a change of 23%, against a bar of 9% and 39% for predicting no change", "least_change_taken_as_resolved": "26%"}, "mean bond length": {"bar": "missed, with an error in a change of 2.7% among films, against a bar of 2% and 22% for predicting no change", "least_change_taken_as_resolved": "4%"}, "mean coordination number": {"bar": "missed, with an error in a change of 13% (15% among films), against a bar of 10% and 69% for predicting no change", "least_change_taken_as_resolved": "17%"}}}, "known_limit": "In the comparison with measurements, five of nine films with much La or Zr had a calculated κ of 1.6 to 1.8 times the measured one, though two of LaLuO₃ had a third too little. So a rise in κ that comes from adding either may not be real.", "atoms_in_the_cell": {"Bi": 24, "O": 60, "Zr": 12}, "density_g_per_cm3": 7.592, "youngs_modulus_gpa": 75.312, "mean_coordination": 5.5, "mean_bond_length_angstrom": 2.228, "formation_energy_ev_per_atom": -2.163, "static_dielectric_constant": 32.874, "refractive_index": 2.348, "tauc_gap_ev": 3.38, "bulk_modulus_gpa": 57.567, "shear_modulus_gpa": 29.374, "electronic_dielectric_constant": 5.165, "hse06_gap_between_levels_at_gamma_ev": 3.599, "failures": [], "structure_from_the_learned_potential": {"cubic_cell_side_angstrom": 11.676, "positions_angstrom": {"Bi": [[3.302, 10.485, 4.184], [8.323, 1.068, 3.298], [11.158, 2.967, 0.684], [5.927, 11.473, 6.358], [3.501, 6.249, 8.887], [6.662, 5.08, 7.244], [3.41, 7.945, 0.109], [3.956, 6.939, 5.263], [5.729, 2.42, 10.356], [5.847, 5.672, 2.137], [9.342, 10.316, 6.011], [0.93, 5.205, 6.442], [3.864, 3.029, 6.897], [3.279, 2.033, 2.111], [6.242, 8.914, 8.754], [0.735, 8.851, 6.787], [1.682, 2.418, 9.801], [6.765, 9.22, 3.622], [10.095, 3.431, 8.24], [0.163, 7.059, 11.247], [8.756, 0.862, 11.125], [10.726, 10.141, 9.779], [1.102, 0.531, 6.556], [3.211, 10.887, 9.221]], "O": [[1.835, 3.141, 1.132], [10.064, 4.975, 3.997], [10.212, 4.1, 10.348], [10.996, 10.542, 7.732], [1.269, 8.903, 11.389], [11.333, 3.39, 6.359], [5.147, 7.17, 3.469], [8.137, 8.013, 9.61], [7.933, 9.417, 1.752], [0.53, 1.451, 4.642], [2.97, 1.304, 8.558], [10.633, 7.445, 2.505], [5.475, 10.624, 2.504], [3.44, 10.159, 0.449], [9.05, 3.803, 1.13], [8.763, 11.039, 9.711], [9.118, 8.893, 4.259], [9.778, 8.785, 0.141], [4.225, 1.156, 0.473], [2.335, 6.266, 4.044], [5.987, 7.224, 0.691], [11.554, 2.024, 8.876], [3.874, 4.734, 2.003], [1.403, 0.379, 10.726], [9.772, 11.191, 3.299], [8.574, 6.282, 0.307], [2.091, 6.368, 10.602], [2.131, 10.325, 7.532], [2.219, 8.742, 4.908], [11.519, 4.909, 1.438], [6.242, 9.61, 11.074], [5.269, 3.538, 8.416], [7.341, 10.013, 6.968], [3.978, 8.241, 9.696], [1.541, 6.948, 1.695], [9.728, 8.306, 6.757], [8.145, 6.524, 3.245], [10.795, 1.95, 2.578], [11.502, 7.124, 5.073], [0.274, 10.654, 5.246], [6.817, 0.702, 0.132], [10.942, 5.522, 7.931], [7.351, 11.285, 4.521], [2.232, 6.977, 7.393], [5.678, 6.834, 7.78], [8.145, 5.338, 8.986], [4.976, 9.881, 5.352], [3.047, 0.4, 5.514], [8.452, 6.21, 6.443], [11.068, 11.046, 1.042], [1.821, 0.377, 2.168], [10.97, 7.983, 9.274], [4.469, 4.88, 5.956], [9.17, 2.051, 4.857], [2.225, 3.956, 7.881], [6.299, 4.142, 11.345], [1.086, 3.974, 3.847], [7.915, 2.463, 9.972], [5.137, 10.956, 8.346], [0.544, 9.651, 2.729]], "Zr": [[10.023, 9.413, 2.046], [8.282, 4.531, 10.924], [9.418, 6.96, 8.263], [0.925, 7.773, 3.48], [5.339, 11.006, 0.618], [10.95, 3.12, 4.388], [9.443, 6.938, 4.856], [7.72, 8.227, 0.008], [0.058, 0.074, 3.3], [1.356, 10.808, 0.558], [1.896, 4.987, 2.348], [9.562, 5.61, 2.092]]}}, "structure_relaxed_by_dft": {"cubic_cell_side_angstrom": 11.564, "positions_angstrom": {"Bi": [[3.275, 10.439, 4.146], [8.195, 1.103, 3.205], [11.049, 2.935, 0.664], [5.876, 11.438, 6.303], [3.534, 6.083, 8.772], [6.598, 4.928, 7.098], [3.398, 7.824, 0.085], [3.94, 6.937, 5.28], [5.692, 2.291, 10.215], [5.823, 5.646, 2.157], [9.27, 10.298, 5.922], [0.931, 5.13, 6.282], [3.831, 2.909, 6.769], [3.339, 2.059, 2.099], [6.126, 8.828, 8.618], [0.714, 8.746, 6.742], [1.731, 2.449, 9.733], [6.665, 9.134, 3.617], [9.977, 3.407, 8.211], [0.158, 6.935, 11.135], [8.763, 0.838, 11.022], [10.665, 10.028, 9.727], [1.064, 0.521, 6.593], [3.213, 10.777, 9.182]], "O": [[1.797, 3.103, 1.146], [9.906, 4.956, 4.001], [10.154, 4.136, 10.311], [10.937, 10.501, 7.653], [1.273, 8.805, 11.239], [11.191, 3.311, 6.335], [5.017, 7.218, 3.317], [8.02, 7.937, 9.478], [7.795, 9.377, 1.686], [0.446, 1.427, 4.656], [2.992, 1.298, 8.459], [10.531, 7.376, 2.497], [5.366, 10.6, 2.555], [3.42, 10.04, 0.527], [8.92, 3.754, 1.147], [8.666, 10.859, 9.648], [9.036, 8.848, 4.168], [9.691, 8.692, 0.107], [4.23, 1.155, 0.403], [2.326, 6.191, 4.054], [5.915, 7.099, 0.597], [11.44, 1.984, 8.911], [3.846, 4.497, 2.082], [1.459, 0.396, 10.651], [9.654, 11.11, 3.255], [8.489, 6.227, 0.292], [2.072, 6.221, 10.488], [2.165, 10.23, 7.457], [2.231, 8.649, 4.864], [11.402, 4.867, 1.47], [6.123, 9.511, 10.91], [5.208, 3.484, 8.33], [7.296, 9.959, 6.901], [3.924, 8.133, 9.541], [1.573, 6.863, 1.674], [9.705, 8.263, 6.64], [7.995, 6.505, 3.183], [10.616, 1.935, 2.574], [11.425, 7.054, 5.036], [0.308, 10.503, 5.191], [6.826, 0.694, 0.204], [10.796, 5.482, 7.829], [7.276, 11.201, 4.483], [2.337, 6.844, 7.201], [5.605, 6.678, 7.694], [8.065, 5.252, 8.875], [4.923, 9.787, 5.357], [3.049, 0.493, 5.487], [8.275, 6.257, 6.359], [10.926, 10.972, 0.994], [1.817, 0.395, 2.178], [10.875, 7.905, 9.164], [4.483, 4.82, 5.871], [8.954, 2.089, 4.841], [2.206, 3.872, 7.756], [6.194, 4.046, 11.239], [1.035, 3.952, 3.914], [7.901, 2.429, 9.849], [5.164, 10.945, 8.331], [0.554, 9.578, 2.643]], "Zr": [[9.9, 9.341, 2.012], [8.151, 4.482, 10.814], [9.307, 6.902, 8.15], [0.946, 7.718, 3.442], [5.327, 10.9, 0.637], [10.751, 3.078, 4.394], [9.353, 6.918, 4.803], [7.623, 8.156, 11.526], [0.058, 0.09, 3.28], [1.362, 10.687, 0.586], [1.88, 4.912, 2.385], [9.447, 5.559, 2.064]]}}, "run_times": ["r²SCAN response to a field in our DFT code, 8 runs (96 to 104 atoms): 37 to 46 s each on one H100.", "r²SCAN+rVV10 relaxation in our DFT code, 4 runs (96 to 104 atoms): 67 to 233 s each on 8 vCPUs (AMD EPYC, Intel Xeon).", "r²SCAN+rVV10 force constants in our DFT code, along moves proposed by the learned potential PET-MAD-S 1.6, 4 runs (96 to 104 atoms): 181 to 323 s each on 8 vCPUs (AMD EPYC, Intel Xeon)."]}